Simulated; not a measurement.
{"formula": "NiS", "space_group": "R3m", "property": "altermagnetism and spin splitting", "method": {"name": "r²SCAN", "program": "dft", "known_error": "Its classing of a given order agreed with a second analysis for all 137 antiferromagnets in our tests, so it is as sure as the calculated order and structure."}, "notes": ["The remaining notes are on the crystal's structure and ground state.", "A real form can lie above another if it is made at high pressure or temperature. DFT can also misrank two forms, as r²SCAN puts rutile above anatase, and hcp Co above bcc.", "Without a U, r²SCAN can turn an insulating sulfide or selenide with moments into a metal, as r²SCAN did GaV₄S₈ in our tests, though most such metals had no gap in HSE06 either."], "caution": "The crystal's structure or ground state is in some doubt; see the notes after the results.", "values": {"is_altermagnet": false, "largest_spin_moment_within_a_sphere_μB": 0.57}, "measured": ["Measured on NiS (B8, P63/mmc): ordered moment 1.5 μB (for Ni, 0 K).", "Measured on NiS (NiAs type, P63/mmc): ordered moment 1.7 μB (for Ni, low-temperature phase, approximate).", "Measured on NiS (hexagonal, P63/mmc): ordered moment 1.7 μB (for Ni, neutron diffraction)."], "structure": {"cell": {"a": 9.562, "c": 3.153}, "sites": [["Ni", "9b", 0.0874, 0.9126, 0], ["S", "9b", 0.2213, 0.7787, 0.1419]], "relaxed_in": "r²SCAN", "starting_structure": "a measured one from the Crystallography Open Database"}, "ground_state": {"method": "r²SCAN", "program": "dft", "energy_above_hull_meV_per_atom": 32, "magnetic_order": "antiferromagnetic"}, "notes_on_the_results": {"notes": ["In the calculated order, spins are parallel out to 2.51 Å, and opposed in all of the Ni–Ni pairs at 3.15 Å and in all at 3.73 Å. The real crystal's pattern can be another.", "It isn't an altermagnet, since a translation takes one spin's atoms to the other's, which makes the two spins' bands the same at every k-point. None of the orders that were searched is one.", "The remaining notes are on the crystal's structure and ground state.", "The crystal lies 32 meV per atom above another structure of this formula, a measured one (COD 9009240) in space group P6_3/mmc.", "DFT often gives a metal weak moments that the real one lacks, so this one's may not be real."]}}